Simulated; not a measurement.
{"reaction": "Sn(OEt)4 → SnH(OEt)3 + MeCHO", "what": "β-Hydride elimination from OEt in tetraethoxotin, in the gas", "ligands": {"OEt": "ethoxo"}, "about": "Each species is calculated as one uncharged molecule in vacuum, in its lowest form found, whatever its form in a real solid, liquid or vapour. Molecules are chosen to fill series, and some have never been made.", "series": ["β-Hydride elimination from OEt in M(OEt)4, in the gas", "β-Hydride elimination from X in SnX4, in the gas", "β-Hydride elimination from OEt in Sn(OEt)Z3, in the gas"], "method": {"program": "The DFT code, in Gaussian basis sets, with all electrons and scalar relativity (X2C).", "structures": "Shapes, conformers and spins were searched with the learned potential OrbMol-v2. The lowest few of each spin were then relaxed in PBE0-D3(BJ), which also gave the harmonic vibrations. That used x2c-TZVPPall on C and H, and the energies' basis on other atoms.", "energies": "Single points on those structures, each with a search for lower electronic states, in x2c-TZVPPall (quadruple zeta from K on) with added diffuse functions, and with no counterpoise correction. Open shells are unrestricted, and so is a singlet where that lowers it. Each species has the spin that is lowest in ωB97M-V, which is the main method. ωB97M(2) is a double hybrid.", "CCSD(T)": "On restricted Hartree–Fock orbitals, in x2c-TZVPPall, plus MP2's change on going to x2c-QZVPPall with added diffuse functions. Hf to Hg instead have cc-pwCVTZ-PP and cc-pwCVQZ-PP, with core potentials. The valence is correlated, with any shells just under it, and the rest is frozen. It isn't extrapolated to a complete basis.", "thermal_terms": "An ideal gas at 1 bar, of rigid rotors with PBE0-D3(BJ)'s unscaled harmonic vibrations. The entropy of modes under about 100 cm⁻¹ is damped by Grimme's formula. Only one conformer counts, so entropies and free energies of floppy molecules are rough. All the methods share these terms, and the spin–orbit shift.", "charges_and_bond_orders": "Intrinsic charges and spin populations come from the DFT code's own form of intrinsic atomic orbitals, and bond orders are Wiberg–Mayer indices in similar orbitals.", "spin_orbit_coupling": "Its shift is that of self-consistent two-component PBE0, in a triple-zeta basis with spin–orbit core potentials on heavy atoms. A light degenerate radical has its first-order lowering instead, and a free F, Cl or Br atom has its hydride's shift plus that lowering (an atom's from the DFT code's built-in PBE atom)."}, "check_against_measurements": "This kind of step is unchecked, as the check had no such case. On 16 measured enthalpies of reductive elimination (of H2, CH4, SiH4 or a halogen, mostly from groups 13 and 14), ωB97M-V is off by a mean of 11 kJ/mol (3.7%), and passes the marks that were set beforehand.", "check_of_the_search": "Of 139 random reactions that were searched again, with 2.5 times the effort and other random starts, 0 of 263 species and 2 of 32 saddles came out over 4 kJ/mol lower. The largest fall in a barrier was 41 kJ/mol (13%). The reaction enthalpies moved by a mean of 0.1 kJ/mol (0.04%). That leaves out 1 whose repeat hadn't ended.", "products_less_reactants": {"enthalpy_at_298_K_kJ_per_mol": {"ωB97M-V": 86.9, "PBE0-D3(BJ)": 90.8, "r²SCAN-D4": 94.2, "ωB97M(2)": 90.4, "CCSD(T)": 91.4}, "agreement": "The 5 values agree on its sign. They span 7 kJ/mol, or 8% of ωB97M-V's.", "its_parts_kJ_per_mol": {"ωB97M-V electronic energy": 106.6, "spin–orbit shift": -0.1, "PBE0-D3(BJ) zero-point energy": -20.0, "heating to 298 K": 0.5}, "PBE0-D3(BJ)_entropy_at_298_K_J_per_mol_K": 183, "ωB97M-V_Gibbs_energy_at_1_bar_kJ_per_mol": {"298 K": 32, "500 K": -8, "700 K": -49}, "D3(BJ)_dispersion's_part_of_PBE0's_value_kJ_per_mol": 11.7}, "barrier": {"path": "One step, in the reactant's spin, in which a hydrogen moves from the ligand's β carbon to the centre, through a four-membered ring. No other mechanism was searched, and one may be faster.", "search": "It's the lowest found in 48 tries with the learned potential OrbMol-v2, refined in PBE0-D3(BJ). Only the potential's own saddle, which lies close by, was followed downhill to both sides.", "check_against_measurements": "This reaction counts as unchecked, as the check had too few cases like it. A check on 9 measured activation energies (of β-hydride elimination from alkyls of B, Al and Ga, and of the decay of SiH4, Si2H6 and GeH4) missed its marks, as only 5 gave a saddle in PBE0. With ωB97M-V added for such saddles, 9 of the same cases give one, and ωB97M-V is off by a mean of 10 kJ/mol (6.3%), and most on Si2H6, whose saddle lies under its products. Its changes between like molecules are 83% off, and too few are clear for a verdict.", "from_the_separate_reactants_to_the_saddle_without_tunnelling": {"enthalpy_at_298_K_kJ_per_mol": {"ωB97M-V": 191.0, "PBE0-D3(BJ)": 183.4, "r²SCAN-D4": 170.0, "ωB97M(2)": 193.7, "CCSD(T)": 195.8}, "agreement": "The 5 values agree on its sign. They span 26 kJ/mol, or 13% of ωB97M-V's.", "its_parts_kJ_per_mol": {"ωB97M-V electronic energy": 208.2, "spin–orbit shift": 0.0, "PBE0-D3(BJ) zero-point energy": -15.4, "heating to 298 K": -1.8}, "PBE0-D3(BJ)_entropy_at_298_K_J_per_mol_K": -8, "ωB97M-V_Gibbs_energy_at_1_bar_kJ_per_mol": {"298 K": 193, "500 K": 193, "700 K": 192}, "D3(BJ)_dispersion's_part_of_PBE0's_value_kJ_per_mol": -0.5}, "saddle_in_PBE0-D3(BJ)": {"imaginary_wavenumber_cm⁻¹": 716, "breaking": [{"bond": "C–H", "length_Å": 1.573, "order": 0.35}, {"bond": "Sn–O", "length_Å": 2.235, "order": 0.28}], "forming": [{"bond": "Sn–H", "length_Å": 1.866, "order": 0.41}], "moving_hydrogen's_intrinsic_charge_e": -0.15, "centre's_intrinsic_charge_e": 1.7, "atoms_Å": "Sn 0.000 0.000 0.000; C -1.001 -2.510 -2.311; C -1.957 -1.571 -1.608; O -1.519 -1.224 -0.310; H -1.395 -2.805 -3.286; H -0.035 -2.024 -2.477; H -0.841 -3.413 -1.718; H -2.115 -0.678 -2.222; H -2.931 -2.057 -1.484; C 2.535 0.683 -2.200; C 1.256 1.487 -2.234; O 0.134 0.743 -1.795; H 2.439 -0.225 -2.799; H 2.790 0.397 -1.175; H 3.367 1.270 -2.595; H 1.023 1.785 -3.261; H 1.368 2.396 -1.638; C -0.478 3.109 2.020; C 0.277 1.857 1.719; O 1.085 1.814 0.726; H 0.239 3.801 2.477; H -0.857 3.566 1.108; H -1.287 2.934 2.729; H -0.922 0.911 1.343; H 0.491 1.228 2.599; C 0.151 -2.523 2.404; C 1.079 -2.440 1.214; O 1.370 -1.104 0.843; H 0.558 -1.963 3.248; H -0.834 -2.121 2.151; H 0.014 -3.561 2.713; H 2.045 -2.895 1.454; H 0.655 -3.000 0.373"}}, "rates": {"method": "Transition-state theory for this one path, with no tunnelling or recrossing. It's capped where the step or its reverse would outrun the collisions of hard spheres 5 Å across. It's the forward rate alone, in the high-pressure limit, so a small molecule at a reactor's pressure can be far slower, and a surface far faster. The rates aren't checked against measurements, and an error of 10 kJ/mol changes one 8-fold at 300 °C. The methods share their entropies, whose error can be tenfold too, and isn't in the spread.", "200 °C": {"log10_of_the_rate_per_s": {"ωB97M-V": -8.3, "PBE0-D3(BJ)": -7.5, "r²SCAN-D4": -6.0, "ωB97M(2)": -8.6, "CCSD(T)": -8.9}, "spread_across_methods_in_powers_of_ten": 2.8, "in_ωB97M-V": {"set_by": "the saddle", "ΔH_kJ_per_mol": 191, "log10_of_the_prefactor_of_exp(−ΔH/RT)_per_s": 12.8}}, "300 °C": {"log10_of_the_rate_per_s": {"ωB97M-V": -4.5, "PBE0-D3(BJ)": -3.8, "r²SCAN-D4": -2.6, "ωB97M(2)": -4.7, "CCSD(T)": -4.9}, "spread_across_methods_in_powers_of_ten": 2.3, "in_ωB97M-V": {"set_by": "the saddle", "ΔH_kJ_per_mol": 191, "log10_of_the_prefactor_of_exp(−ΔH/RT)_per_s": 12.9}}, "400 °C": {"log10_of_the_rate_per_s": {"ωB97M-V": -1.8, "PBE0-D3(BJ)": -1.2, "r²SCAN-D4": -0.1, "ωB97M(2)": -2.0, "CCSD(T)": -2.1}, "spread_across_methods_in_powers_of_ten": 2.0, "in_ωB97M-V": {"set_by": "the saddle", "ΔH_kJ_per_mol": 191, "log10_of_the_prefactor_of_exp(−ΔH/RT)_per_s": 13.0}}}, "species": [{"species": "Sn(OEt)4", "name": "tetraethoxotin", "formula": "C8H20O4Sn", "spin": "singlet", "starts_relaxed": {"by the learned potential": 64, "by DFT, until clearly higher": 2}, "in_PBE0-D3(BJ)": {"bonds_to_the_centre": [{"ligand": "OEt", "count": 4, "distances_Å": {"Sn–O": 1.949}, "bond_order": 0.73, "relaxed_force_constant_N_per_m": 326, "ligand's_intrinsic_charge_e": -0.45}], "angles_degrees": {"O–Sn–O": [105, 118]}, "centre's_charge_e": {"intrinsic": 1.8, "Bader": 2.44}, "dipole_moment_D": 0.01, "highest_filled_level_eV": -7.68, "orbital_gap_eV": 6.63, "zero_point_energy_kJ_per_mol": 736.0, "entropy_at_298_K_J_per_mol_K": 598, "strongest_harmonic_infrared_bands_[cm⁻¹,km/mol]": [[579, 154], [1099, 343], [1128, 522], [3021, 220], [3109, 184]], "atoms_Å": "Sn 0.000 0.000 0.000; C -3.159 0.244 -1.198; C -2.595 -1.103 -0.807; O -1.646 -1.017 0.240; H -3.925 0.132 -1.968; H -3.603 0.742 -0.335; H -2.379 0.896 -1.606; H -3.395 -1.751 -0.437; H -2.156 -1.593 -1.684; C 2.800 0.587 -1.815; C 1.446 0.576 -2.487; O 0.526 -0.294 -1.854; H 3.216 -0.421 -1.768; H 2.732 0.977 -0.795; H 3.497 1.225 -2.363; H 1.540 0.217 -3.516; H 1.043 1.595 -2.531; C -1.238 2.099 2.354; C -0.059 2.516 1.505; O -0.080 1.936 0.214; H -2.178 2.340 1.855; H -1.222 1.022 2.552; H -1.217 2.609 3.320; H 0.877 2.273 2.021; H -0.074 3.599 1.349; C 1.583 -2.921 0.662; C 1.203 -1.989 1.789; O 1.203 -0.627 1.400; H 0.847 -2.884 -0.148; H 2.557 -2.652 0.250; H 1.628 -3.954 1.015; H 0.225 -2.273 2.195; H 1.929 -2.069 2.603"}}, {"species": "SnH(OEt)3", "name": "triethoxohydridotin", "formula": "C6H16O3Sn", "spin": "singlet", "starts_relaxed": {"by the learned potential": 56, "by DFT, until clearly higher": 3}, "in_PBE0-D3(BJ)": {"bonds_to_the_centre": [{"ligand": "H", "count": 1, "distances_Å": {"Sn–H": 1.695}, "bond_order": 0.89, "relaxed_force_constant_N_per_m": 231, "ligand's_intrinsic_charge_e": -0.14}, {"ligand": "OEt", "count": 2, "distances_Å": {"Sn–O": 1.962}, "bond_order": 0.7, "relaxed_force_constant_N_per_m": 309, "ligand's_intrinsic_charge_e": -0.47}, {"ligand": "OEt", "count": 1, "distances_Å": {"Sn–O": 1.948}, "bond_order": 0.75, "relaxed_force_constant_N_per_m": 331, "ligand's_intrinsic_charge_e": -0.47}], "angles_degrees": {"H–Sn–O": [108, 111, 115], "O–Sn–O": [104, 108, 109]}, "centre's_charge_e": {"intrinsic": 1.55, "Bader": 2.2}, "dipole_moment_D": 1.12, "highest_filled_level_eV": -7.69, "orbital_gap_eV": 7.09, "zero_point_energy_kJ_per_mol": 570.3, "entropy_at_298_K_J_per_mol_K": 519, "strongest_harmonic_infrared_bands_[cm⁻¹,km/mol]": [[532, 110], [567, 149], [1100, 173], [1134, 201], [1146, 130]], "atoms_Å": "Sn 0.000 0.000 0.000; H 1.673 -0.062 -0.265; C -0.392 -2.285 -2.395; C -1.416 -2.269 -1.282; O -0.924 -1.729 -0.075; H 0.509 -2.819 -2.087; H -0.116 -1.266 -2.689; H -0.794 -2.776 -3.284; H -1.733 -3.292 -1.054; H -2.308 -1.722 -1.610; C -3.213 1.085 -1.088; C -1.969 1.942 -1.016; O -0.791 1.219 -1.313; H -3.309 0.630 -2.076; H -3.184 0.283 -0.345; H -4.106 1.684 -0.896; H -1.898 2.414 -0.028; H -2.031 2.750 -1.752; C -1.107 -1.083 3.297; C -1.481 0.182 2.558; O -0.412 0.682 1.778; H -0.896 -1.890 2.592; H -0.224 -0.914 3.915; H -1.926 -1.404 3.945; H -2.373 0.000 1.945; H -1.738 0.974 3.269"}}, {"species": "MeCHO", "name": "acetaldehyde", "formula": "C2H4O", "smiles": "CC=O", "spin": "singlet"}], "run_times": ["search over shapes, conformers and spins, with the learned potential OrbMol-v2, 3 runs (7 to 33 atoms): 18 to 1,170 s each on 4 vCPUs (AMD EPYC).", "PBE0-D3(BJ) relaxations and vibrations, in the DFT code, 2 runs (26 to 33 atoms): 442 to 461 s each on 16 vCPUs (AMD EPYC).", "single points in four functionals, with PBE0's charges and bond orders, in the DFT code, 3 runs (26 to 33 atoms): 128 to 252 s each on 16 vCPUs (AMD EPYC).", "PBE0-D3(BJ) relaxations and vibrations, in the DFT code (7 atoms): 23 s on 4 vCPUs (AMD EPYC).", "single points in four functionals, with PBE0's charges and bond orders, in the DFT code (7 atoms): 18 s on 4 vCPUs (AMD EPYC).", "PBE0 single points without and with spin–orbit coupling, in the DFT code, 2 runs (33 atoms): 32 to 36 s each on 16 vCPUs (AMD EPYC).", "CCSD(T) in a triple-zeta basis, and MP2 in a quadruple-zeta one, in the DFT code, 2 runs (26 to 33 atoms): 34 to 60 s each on one H200.", "PBE0 single points without and with spin–orbit coupling, in the DFT code (26 atoms): 25 s on 8 vCPUs (AMD EPYC).", "PBE0 single points without and with spin–orbit coupling, in the DFT code (7 atoms): 4 s on 4 vCPUs (AMD EPYC).", "CCSD(T) in a triple-zeta basis, and MP2 in a quadruple-zeta one, in the DFT code (7 atoms): 10 s on 4 vCPUs (AMD EPYC).", "search for the saddle point, with the learned potential OrbMol-v2 (33 atoms): 1,237 s on 4 vCPUs (AMD EPYC).", "PBE0-D3(BJ) saddle search and vibrations, in the DFT code (33 atoms): 274 s on 16 vCPUs (AMD EPYC).", "CCSD(T) in a triple-zeta basis, and MP2 in a quadruple-zeta one, in the DFT code (33 atoms): 57 s on one H100."]}